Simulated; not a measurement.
{"formula": "MnAsTe4", "space_group": "P2/m", "property": "one free layer's structure and bands, and the energy to peel it off the crystal", "method": {"name": "r²SCAN+rVV10", "program": "dft", "known_error": "Layers with moments or a Hubbard U are all but untested against measurement, and in our tests of r²SCAN+rVV10 on others its exfoliation energies lay within the wide scatter of measurements for three crystals and 35% under the one measurement for a fourth, and of gapless layers only graphene has been compared, whose work function it put 0.3 eV too low."}, "notes": ["Energies are for each Å² that the layer has in the crystal.", "The layer's values leave out spin–orbit coupling.", "The free layer keeps the order of spins that it has within the crystal, and no other was tried.", "r²SCAN can give a metal moments that the real one lacks, so the layer's may be false, and so may the bands that it has with them.", "The shortest contact between the crystal's layers is Te–Te.", "The layer was relaxed with about 14 Å of vacuum between its images, keeping its symmetry, and wasn't tested for distortions or unstable vibrations. Its cell is converged to about 0.3% by its stress, with any steps made between relaxations in fixed cells.", "The space group and the ground state are the bulk crystal's, as are the sizes of the errors in the later notes, though their warnings about the method hold for the layer too.", "The remaining notes are on the crystal's structure and ground state.", "r²SCAN+rVV10 can give a metal moments that are too large, or that the real one lacks, and can choose the wrong order."], "caution": "Some of these results are doubtful; see the notes after them.", "structure": {"free_layer": {"layer_group_in_its_standard_setting": "p2/m11", "cell": {"a": 3.718, "b": 6.835, "gamma": 90.0}, "columns": ["element", "x", "y", "height_Å", "moment_within_its_sphere_μB"], "atoms": [["Mn", 0.0, 0.0, 0.0, 3.33], ["As", 0.5, 0.5, 0.0, 0.03], ["Te", 0.0, 0.6946, -1.659, -0.1], ["Te", 0.5, 0.1578, -1.609, -0.12], ["Te", 0.5, 0.8422, 1.609, -0.12], ["Te", 0.0, 0.3054, 1.659, -0.1]], "relaxed_in": "r²SCAN+rVV10"}, "bulk_crystal": {"cell": {"a": 6.755, "b": 3.811, "c": 6.9, "beta": 110.78}, "sites": [["Mn", "1a", 0, 0, 0], ["As", "1f", 0, 0.5, 0.5], ["Te", "2m", 0.2608, 0, 0.7808], ["Te", "2n", 0.2481, 0.5, 0.2434]], "relaxed_in": "r²SCAN+rVV10", "starting_structure": "a calculated one from the Alexandria database"}}, "values": {"exfoliation_energy_meV_per_Å2": 21.5, "exfoliation_energy_meV_per_atom": 94, "exfoliation_energy_from_a_better_stacking_meV_per_Å2": 23.5, "layer_band_gap_eV": 0.0, "layer_states_at_fermi_level_per_eV_per_atom": 0.43, "layer_work_function_eV": 5.07, "layer_magnetic_order": "ferromagnetic", "layer_net_moment_μB_per_formula_unit": 2.71, "layer_thickness_between_outermost_nuclei_Å": 3.32, "layer_strain_when_freed_percent": {"least": -2.4, "greatest": -0.9}, "layer_spacing_in_the_crystal_Å": 6.32, "shortest_contact_between_layers_Å": 3.56}, "ground_state": {"method": "r²SCAN+rVV10", "program": "dft", "energy_above_hull_meV_per_atom": 62, "magnetic_order": "ferromagnetic", "kind_of_order_is_decided_in_this_method": false}, "notes_on_the_results": {"notes": ["By an estimate from runs of rigid layers, the crystal would gain 2.0 meV/Å² by sliding its layers to another stacking.", "The remaining notes are on the crystal's structure and ground state.", "The magnetic order is undecided, since the lowest states are too close to rank with confidence."]}, "run_times": {"this_property": ["r²SCAN+rVV10 single point, 11 runs (6 atoms, spin-polarised): from 13 s (120 k-points, cell with vacuum) to 66 s (1,320 k-points) on 16 vCPUs (AMD EPYC), summing to 7.2 min.", "r²SCAN+rVV10 relaxation in a fixed cell, 5 runs (6 atoms, 120 k-points, spin-polarised, cell with vacuum, 4 steps): 15 to 33 s each on 16 vCPUs, summing to 1.7 min.", "r²SCAN+rVV10 single point with band energies (6 atoms, 120 k-points, bands at 161 k-points, spin-polarised, cell with vacuum): 30 s on 16 vCPUs (AMD EPYC).", "Together these used 2.5 vCPU-hours."]}}